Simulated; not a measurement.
{"material": "amorphous SiO₂/largely crystalline HfO₂ with an oxide layer of 50% Ba and 50% Rb", "family": "dipole layers between amorphous silica and largely crystalline hafnia", "design": {"dopant": "Ba", "codopant": "Rb", "share": 50}, "added_cations_1e14_per_cm2": {"Ba": 3.63, "Rb": 3.63}, "method": "Learned potentials made this structure. NEP89 quenched the two films, and PET-MAD relaxed them, and then, with every mass set to 25 u, melted the middle of the stack at 5000 K, held it at 3200 K for 4.5 ps, cooled it to 1400 K in 9 ps and then to 100 K, and relaxed it. r²SCAN at 500 eV (PAW, Γ point, dipole correction) then relaxed it for up to 12 steps, towards 0.12 eV/Å. Atoms tagged 0 stayed where the potentials put them, and those tagged 2 moved as one body. The undoped stacks' and crystalline oxides' values were calculated beforehand in the DFT code, with the same PAW files. A threshold shift is the vacuum step of a blank, which is the same stack with a layer of HfO₂, less this stack's.", "check_against_measurements": "This method missed its check: for six elements, differences between mean shifts were 0.32 V off, where 0.25 was allowed and predicting no change gives 0.44. That supports a large change's direction, and not its size. The other quantities are unchecked. No measured shift was compared for Ba. No measured shift was compared for Rb.", "limits": "There is no silicon channel, gate metal or fixed charge, and the layer was put at the interface by hand. The potentials have no explicit long-range electrostatics. PET-MAD's energies favour large dipoles more than r²SCAN's do, so it probably exaggerates differences between layers. The slab's free faces can set its gap. The melt's height is fixed by an assumed volume for each oxide, which the added thickness mostly repeats.", "note": "This is one small glass. Its step scatters from glass to glass by 0.6 to 1.2 V, depending on the layer, so only the mean of many is a prediction. A state's shares are as the DFT code divides it among the atoms, and another division would give other shares.", "zero_of_the_shifts": "The blank only adds HfO₂ to HfO₂, which should shift nothing, yet its vacuum step lies 0.26 ± 0.05 V from that of the stack with no layer, for an unknown cause. So the zero of these shifts is unsure by about that much, and those from the blank were mostly more negative than the measured ones.", "threshold_shift_of_all_cells_V": {"mean": -1.64, "standard_error": 0.106, "cells": 126, "mean_from_the_stack_with_no_layer": -1.378}, "r2SCAN": {"vacuum_step_hafnia_less_silica_eV": 0.275, "slab_gap_eV": 3.164, "highest_filled_state_shares": {"O": 0.94, "Si": 0.0, "Hf": 0.02, "Ba": 0.03, "Rb": 0.01}, "lowest_empty_state_shares": {"O": 0.68, "Si": 0.19, "Hf": 0.0, "Ba": 0.05, "Rb": 0.09}, "threshold_shift_V": -1.023, "largest_force_left_eV_per_angstrom": 0.081, "dopants": {"Ba": {"effective_coordination_number": 5.38, "oxygen_bond_angstrom": 2.681, "share_of_its_oxygens_on_Si": 0.24, "share_of_its_oxygens_on_Hf": 0.76}, "Rb": {"effective_coordination_number": 6.04, "oxygen_bond_angstrom": 2.967, "share_of_its_oxygens_on_Si": 0.59, "share_of_its_oxygens_on_Hf": 0.44}}, "Si_O_Si_bridges": 46, "oxygens_on_one_Si": 4, "O_O_bonds": 0}, "structure_from_the_learned_potentials": {"cell_angstrom": [10.5, 10.5, 29.0], "elements": "O Si Si O Si Si O O O O O O O O Si Si O Si O O Si O Si O O O O O O O O O Si Si Si Si O Si O O O O O O O O O Si Si Si O O Si O Si Si Si O O Si O Si O O O O O O O O Si O O O O Hf O Hf Hf O O Hf O O Hf O O O O O O O O O Hf O O O O Hf Hf O Hf Hf Hf O O Hf O Hf O O Hf Hf Hf O Hf O Hf Hf O Hf O O O O O O O O O O O O Hf O O Hf O O Hf Hf O O Ba O Ba Rb Rb O O Rb Ba O O Rb O Ba", "tags": "00111101010010011110101010000111100000111001111110000100010111100000100121211221211121122222111212121221122221222221121211111112212111122221121211111111111111", "positions_angstrom": [[3.792, 8.636, 7.438], [7.759, 6.128, 5.705], [9.789, 1.269, 9.298], [5.296, 9.669, 11.85], [0.114, 8.728, 8.771], [1.43, 9.071, 11.566], [2.529, 9.743, 5.508], [4.057, 5.194, 9.642], [0.84, 8.974, 7.312], [9.688, 7.372, 8.735], [9.82, 1.981, 7.84], [0.315, 0.647, 5.82], [1.044, 8.46, 10.075], [5.934, 2.507, 5.414], [5.158, 8.145, 8.179], [5.666, 0.754, 11.793], [8.032, 3.433, 11.63], [3.258, 0.912, 8.838], [4.451, 1.416, 12.648], [5.305, 6.587, 7.796], [1.68, 1.73, 11.082], [7.894, 6.068, 7.316], [4.833, 5.247, 11.136], [7.062, 10.428, 5.368], [6.662, 3.244, 9.274], [6.581, 5.103, 5.256], [7.075, 1.338, 7.566], [5.059, 8.904, 5.131], [7.426, 7.683, 5.296], [5.081, 8.143, 9.788], [2.992, 8.526, 11.69], [5.86, 1.042, 10.226], [7.464, 4.209, 10.305], [0.003, 4.905, 5.843], [1.467, 10.311, 6.593], [2.9, 5.617, 5.638], [6.392, 8.9, 7.436], [5.436, 4.038, 5.722], [4.63, 3.7, 11.638], [4.298, 6.252, 12.204], [8.488, 1.354, 10.256], [0.161, 3.307, 5.69], [8.515, 2.015, 5.517], [6.453, 5.368, 10.812], [1.523, 0.205, 11.55], [0.364, 2.12, 10.212], [2.836, 1.993, 9.955], [8.43, 1.816, 11.853], [6.084, 1.784, 8.794], [7.073, 1.446, 5.948], [10.377, 5.223, 7.442], [4.625, 1.343, 8.146], [3.629, 8.592, 5.802], [8.751, 4.956, 9.57], [6.535, 8.962, 5.797], [9.963, 1.967, 6.22], [4.356, 5.309, 8.061], [2.172, 2.736, 12.272], [9.2, 5.596, 5.122], [3.759, 2.91, 12.75], [3.488, 10.075, 9.717], [4.21, 9.078, 10.782], [9.936, 10.167, 9.08], [1.372, 5.433, 5.17], [4.016, 4.548, 5.05], [2.956, 5.472, 7.263], [5.168, 4.098, 7.337], [2.117, 0.875, 7.667], [9.586, 1.451, 12.831], [3.246, 7.139, 5.23], [9.157, 5.873, 8.295], [7.05, 1.136, 12.529], [4.27, 7.462, 23.95], [7.732, 9.388, 20.241], [0.772, 10.276, 23.905], [5.872, 10.087, 19.768], [4.264, 9.014, 20.366], [0.772, 3.656, 22.415], [4.272, 8.908, 22.428], [9.214, 4.048, 18.072], [6.024, 5.071, 21.933], [2.667, 5.182, 19.68], [6.033, 3.889, 18.28], [2.607, 9.156, 18.091], [4.271, 3.655, 22.417], [4.164, 8.528, 15.866], [4.105, 2.273, 16.705], [6.024, 10.321, 21.943], [0.771, 5.022, 23.89], [7.769, 10.275, 23.904], [7.774, 5.023, 23.89], [2.522, 5.07, 21.934], [7.77, 3.919, 20.319], [9.585, 9.262, 18.097], [2.478, 10.155, 19.849], [7.769, 2.218, 23.946], [0.606, 7.933, 16.035], [7.769, 7.462, 23.948], [2.879, 3.889, 18.172], [6.021, 6.318, 23.52], [7.822, 8.012, 17.64], [4.27, 2.216, 23.948], [0.772, 8.91, 22.43], [7.738, 2.637, 18.1], [3.377, 4.173, 16.1], [2.522, 2.541, 22.132], [9.522, 7.795, 22.138], [7.772, 8.909, 22.428], [9.52, 10.322, 21.948], [6.118, 5.234, 19.825], [6.021, 7.795, 22.137], [2.521, 10.322, 21.945], [9.521, 6.316, 23.52], [9.52, 1.074, 23.529], [2.521, 6.317, 23.52], [0.797, 8.872, 20.269], [9.369, 5.18, 19.686], [0.772, 2.218, 23.944], [9.67, 10.339, 19.814], [6.021, 1.07, 23.526], [2.222, 6.626, 18.335], [0.783, 8.063, 17.968], [7.635, 6.54, 16.457], [3.999, 0.977, 19.722], [0.785, 4.474, 20.155], [4.212, 5.929, 16.367], [6.167, 1.19, 18.522], [9.52, 2.543, 22.134], [4.276, 10.274, 23.902], [7.857, 2.132, 16.264], [4.272, 5.021, 23.89], [0.952, 0.854, 19.588], [9.95, 6.628, 18.392], [7.711, 9.202, 16.027], [4.066, 7.608, 17.617], [9.522, 5.07, 21.932], [6.02, 2.542, 22.133], [7.77, 3.657, 22.415], [2.522, 7.796, 22.138], [4.28, 3.875, 20.32], [4.492, 2.567, 18.636], [2.521, 1.072, 23.527], [4.518, 6.312, 19.321], [0.772, 7.462, 23.949], [2.564, 7.206, 14.323], [3.963, 3.542, 14.191], [5.654, 0.2, 16.007], [1.31, 5.295, 10.373], [6.183, 7.384, 14.242], [5.867, 8.714, 18.178], [8.851, 1.42, 19.135], [0.71, 2.28, 17.467], [9.844, 5.448, 16.053], [0.622, 8.531, 12.806], [7.602, 6.457, 19.441], [6.802, 3.714, 14.403], [1.659, 4.669, 15.485], [9.691, 9.984, 14.726]]}, "structure_after_r2SCAN": {"cell_angstrom": [10.5, 10.5, 29.0], "elements": "O Si Si O Si Si O O O O O O O O Si Si O Si O O Si O Si O O O O O O O O O Si Si Si Si O Si O O O O O O O O O Si Si Si O O Si O Si Si Si O O Si O Si O O O O O O O O Si O O O O Hf O Hf Hf O O Hf O O Hf O O O O O O O O O Hf O O O O Hf Hf O Hf Hf Hf O O Hf O Hf O O Hf Hf Hf O Hf O Hf Hf O Hf O O O O O O O O O O O O Hf O O Hf O O Hf Hf O O Ba O Ba Rb Rb O O Rb Ba O O Rb O Ba", "tags": "00111101010010011110101010000111100000111001111110000100010111100000100121211221211121122222111212121221122221222221121211111112212111122221121211111111111111", "positions_angstrom": [[3.792, 8.636, 7.438], [7.759, 6.128, 5.705], [9.784, 1.272, 9.301], [5.346, 9.615, 11.827], [0.101, 8.73, 8.756], [1.414, 9.059, 11.498], [2.529, 9.743, 5.508], [4.007, 5.187, 9.609], [0.84, 8.974, 7.312], [9.668, 7.382, 8.723], [9.82, 1.981, 7.84], [0.315, 0.647, 5.82], [1.102, 8.46, 9.987], [5.934, 2.507, 5.414], [5.158, 8.145, 8.179], [5.734, 0.695, 11.749], [7.982, 3.464, 11.629], [3.26, 0.907, 8.835], [4.474, 1.352, 12.529], [5.305, 6.587, 7.796], [1.667, 1.718, 11.059], [7.894, 6.068, 7.316], [4.82, 5.189, 11.064], [7.062, 10.428, 5.368], [6.656, 3.232, 9.262], [6.581, 5.103, 5.256], [7.075, 1.338, 7.566], [5.059, 8.904, 5.131], [7.426, 7.683, 5.296], [5.084, 8.132, 9.779], [2.987, 8.541, 11.662], [5.924, 0.955, 10.177], [7.444, 4.215, 10.287], [0.003, 4.905, 5.843], [1.467, 10.311, 6.593], [2.9, 5.617, 5.638], [6.392, 8.9, 7.436], [5.436, 4.038, 5.722], [4.677, 3.607, 11.439], [4.216, 6.163, 12.114], [8.496, 1.396, 10.256], [0.161, 3.307, 5.69], [8.515, 2.015, 5.517], [6.427, 5.392, 10.733], [1.503, 0.188, 11.494], [0.376, 2.127, 10.172], [2.83, 1.986, 9.935], [8.446, 1.867, 11.857], [6.087, 1.772, 8.792], [7.073, 1.446, 5.948], [10.377, 5.223, 7.442], [4.625, 1.343, 8.146], [3.629, 8.592, 5.802], [8.745, 4.949, 9.559], [6.535, 8.962, 5.797], [9.963, 1.967, 6.22], [4.356, 5.309, 8.061], [2.208, 2.714, 12.23], [9.2, 5.596, 5.122], [3.824, 2.86, 12.596], [3.517, 10.072, 9.701], [4.218, 9.072, 10.774], [9.91, 10.163, 9.077], [1.372, 5.433, 5.17], [4.016, 4.548, 5.05], [2.956, 5.472, 7.263], [5.168, 4.098, 7.337], [2.117, 0.875, 7.667], [9.664, 1.596, 12.778], [3.246, 7.139, 5.23], [9.157, 5.873, 8.295], [7.104, 1.089, 12.494], [4.224, 7.342, 23.46], [7.712, 9.264, 19.741], [0.726, 10.156, 23.415], [5.838, 9.962, 19.305], [4.211, 8.882, 19.857], [0.726, 3.536, 21.925], [4.226, 8.788, 21.938], [9.161, 3.977, 17.558], [5.978, 4.951, 21.444], [2.613, 5.061, 19.251], [5.993, 3.772, 17.753], [2.542, 9.063, 17.632], [4.225, 3.535, 21.927], [4.172, 8.457, 15.514], [4.019, 2.138, 16.277], [5.978, 10.201, 21.454], [0.725, 4.901, 23.4], [7.723, 10.155, 23.415], [7.728, 4.902, 23.4], [2.476, 4.95, 21.444], [7.718, 3.797, 19.812], [9.565, 9.239, 17.591], [2.439, 10.079, 19.377], [7.723, 2.098, 23.456], [0.565, 7.801, 15.668], [7.723, 7.342, 23.459], [2.795, 3.74, 17.771], [5.974, 6.198, 23.03], [7.816, 7.834, 17.276], [4.223, 2.096, 23.458], [0.726, 8.789, 21.94], [7.718, 2.515, 17.678], [3.307, 4.112, 15.782], [2.476, 2.421, 21.643], [9.476, 7.675, 21.649], [7.725, 8.789, 21.939], [9.474, 10.201, 21.459], [6.05, 5.096, 19.344], [5.974, 7.674, 21.647], [2.475, 10.202, 21.456], [9.475, 6.196, 23.03], [9.474, 0.954, 23.039], [2.475, 6.197, 23.03], [0.748, 8.776, 19.782], [9.304, 5.065, 19.205], [0.725, 2.098, 23.455], [9.63, 10.253, 19.343], [5.975, 0.95, 23.037], [2.127, 6.519, 17.962], [0.725, 7.966, 17.596], [7.562, 6.372, 16.078], [3.987, 0.848, 19.269], [0.715, 4.371, 19.666], [4.119, 5.871, 16.038], [6.144, 1.084, 18.076], [9.474, 2.422, 21.645], [4.229, 10.154, 23.412], [7.908, 1.889, 15.876], [4.226, 4.901, 23.401], [0.918, 0.756, 19.063], [9.791, 6.6, 17.949], [7.659, 9.03, 15.64], [4.023, 7.562, 17.277], [9.476, 4.95, 21.443], [5.973, 2.422, 21.644], [7.724, 3.537, 21.926], [2.476, 7.676, 21.648], [4.259, 3.746, 19.838], [4.464, 2.431, 18.179], [2.475, 0.952, 23.038], [4.454, 6.187, 18.895], [0.725, 7.342, 23.459], [2.549, 7.136, 14.09], [4.106, 3.573, 13.962], [5.647, 0.104, 15.572], [1.306, 5.309, 10.537], [6.215, 7.368, 13.909], [5.857, 8.575, 17.764], [8.822, 1.375, 18.777], [0.64, 2.199, 16.938], [9.839, 5.426, 15.553], [0.538, 8.469, 12.648], [7.518, 6.342, 19.008], [6.738, 3.951, 14.562], [1.628, 4.543, 15.036], [9.653, 10.062, 14.728]]}, "run_times": ["melt and quench of 2 cells with the learned potential PET-MAD, 64 runs (158 atoms): 2,030 to 7,822 s each on 4 vCPUs (AMD EPYC, Intel Xeon).", "r²SCAN relaxation, 126 runs (158 atoms): 132 to 1,208 s each on 16 vCPUs (AMD EPYC, Intel Xeon).", "HSE06 single point, 4 runs (158 atoms): 403 to 913 s each on 16 vCPUs (AMD EPYC, Intel Xeon)."]}